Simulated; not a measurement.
{"formula": "Mg2SbO2(AsO4)", "space_group": "Cmcm", "property": "infrared spectrum", "method": {"name": "r²SCAN, from the harmonic vibrations at Γ and the Born charges", "program": "dft", "known_error": "In our tests of r²SCAN on 200 measured infrared and Raman lines of 41 crystals, half of the frequencies were within 1.6% and nine in ten within 7%, soft ones worst, but no intensity was compared with a measurement."}, "notes": ["By symmetry, the optical modes are 9Ag + 9B1g + 5B2g + 7B3g, seen in Raman spectra alone; 7B1u + 9B2u + 7B3u, seen in infrared spectra alone; and 4Au, seen in neither.", "Only a few kinds of bond are examined in naming a mode's motion, so it may also stretch others.", "The lines are at their harmonic, transverse frequencies. Stability away from Γ wasn't calculated. Intensities are areas, averaged over directions and for a mole of the formula as it's written. A relative one has the largest as 100, and is null where symmetry forbids the line. Brackets give the direction of the field that is absorbed. Only the main shares of the kinetic energy are given.", "The values leave out spin–orbit coupling.", "The remaining notes are on the crystal's structure and ground state.", "The gap in r²SCAN is typically 20 to 30% too narrow, by our tests."], "caution": "Some of these results are doubtful; see the notes after them.", "values": {"infrared_active_lines": 23, "strongest_line_cm-1": 300, "its_intensity_km_per_mol": 1464, "total_intensity_km_per_mol": 6047, "highest_polar_longitudinal_frequency_cm-1": 989, "lines": [{"frequency_cm-1": 4, "symmetry": "B1g", "relative_intensity": null, "raman_active": true, "kinetic_energy": "O 75%", "motion": "turns AsO₄ groups"}, {"frequency_cm-1": 53, "symmetry": "B3u (∥ a)", "relative_intensity": 4, "raman_active": false, "kinetic_energy": "O 68%, Sb 17%"}, {"frequency_cm-1": 62, "symmetry": "B1u (∥ c)", "relative_intensity": 5, "raman_active": false, "kinetic_energy": "O 75%, Sb 17%", "motion": "turns AsO₄ groups"}, {"frequency_cm-1": 88, "symmetry": "B3g", "relative_intensity": null, "raman_active": true, "kinetic_energy": "O 48%, As 31%, Mg 18%"}, {"frequency_cm-1": 94, "symmetry": "B1u (∥ c)", "relative_intensity": 0, "raman_active": false, "kinetic_energy": "O 48%, Sb 34%"}, {"frequency_cm-1": 111, "symmetry": "B1g", "relative_intensity": null, "raman_active": true, "kinetic_energy": "Sb 51%, As 23%, O 18%"}, {"frequency_cm-1": 124, "symmetry": "B2u (∥ b)", "relative_intensity": 1, "raman_active": false, "kinetic_energy": "Sb 53%, O 21%, As 21%"}, {"frequency_cm-1": 131, "symmetry": "Au", "relative_intensity": null, "raman_active": false, "kinetic_energy": "O 98%", "motion": "turns AsO₄ groups"}, {"frequency_cm-1": 143, "symmetry": "B2g", "relative_intensity": null, "raman_active": true, "kinetic_energy": "O 62%, Mg 38%"}, {"frequency_cm-1": 150, "symmetry": "B1g", "relative_intensity": null, "raman_active": true, "kinetic_energy": "Sb 39%, As 27%, Mg 19%"}, {"frequency_cm-1": 165, "symmetry": "Ag", "relative_intensity": null, "raman_active": true, "kinetic_energy": "As 55%, O 30%", "motion": "shifts AsO₄ groups"}, {"frequency_cm-1": 174, "symmetry": "B3u (∥ a)", "relative_intensity": 0, "raman_active": false, "kinetic_energy": "O 35%, Sb 27%, Mg 23%"}, {"frequency_cm-1": 181, "symmetry": "B3g", "relative_intensity": null, "raman_active": true, "kinetic_energy": "O 76%, As 20%", "motion": "turns AsO₄ groups"}, {"frequency_cm-1": 200, "symmetry": "Ag", "relative_intensity": null, "raman_active": true, "kinetic_energy": "Sb 89%"}, {"frequency_cm-1": 212, "symmetry": "B3g", "relative_intensity": null, "raman_active": true, "kinetic_energy": "Sb 86%"}, {"frequency_cm-1": 249, "symmetry": "B2g", "relative_intensity": null, "raman_active": true, "kinetic_energy": "O 100%", "motion": "turns AsO₄ groups"}, {"frequency_cm-1": 254, "symmetry": "B1u (∥ c)", "relative_intensity": 0, "raman_active": false, "kinetic_energy": "O 58%, Mg 34%"}, {"frequency_cm-1": 263, "symmetry": "B1g", "relative_intensity": null, "raman_active": true, "kinetic_energy": "Mg 75%, O 24%"}, {"frequency_cm-1": 281, "symmetry": "Au", "relative_intensity": null, "raman_active": false, "kinetic_energy": "Mg 68%, O 32%"}, {"frequency_cm-1": 285, "symmetry": "B2u (∥ b)", "relative_intensity": 0, "raman_active": false, "kinetic_energy": "O 75%, Mg 15%", "motion": "bends AsO₄ groups"}, {"frequency_cm-1": 290, "symmetry": "Ag", "relative_intensity": null, "raman_active": true, "kinetic_energy": "O 58%, Mg 28%", "motion": "bends AsO₄ groups"}, {"frequency_cm-1": 300, "symmetry": "B1u (∥ c)", "relative_intensity": 100, "raman_active": false, "kinetic_energy": "O 83%"}, {"frequency_cm-1": 304, "symmetry": "B2g", "relative_intensity": null, "raman_active": true, "kinetic_energy": "O 53%, Mg 47%", "motion": "stretches Mg–O"}, {"frequency_cm-1": 308, "symmetry": "B3u (∥ a)", "relative_intensity": 3, "raman_active": false, "kinetic_energy": "Mg 81%", "motion": "stretches Mg–O"}, {"frequency_cm-1": 322, "symmetry": "B1u (∥ c)", "relative_intensity": 0, "raman_active": false, "kinetic_energy": "O 91%", "motion": "stretches Mg–O"}, {"frequency_cm-1": 330, "symmetry": "B2u (∥ b)", "relative_intensity": 50, "raman_active": false, "kinetic_energy": "O 50%, Mg 48%"}, {"frequency_cm-1": 330, "symmetry": "B3g", "relative_intensity": null, "raman_active": true, "kinetic_energy": "O 62%, Mg 31%", "motion": "bends AsO₄ groups"}, {"frequency_cm-1": 341, "symmetry": "Ag", "relative_intensity": null, "raman_active": true, "kinetic_energy": "O 72%, Mg 24%", "motion": "bends AsO₄ groups"}, {"frequency_cm-1": 351, "symmetry": "Au", "relative_intensity": null, "raman_active": false, "kinetic_energy": "O 76%, Mg 24%"}, {"frequency_cm-1": 355, "symmetry": "B1g", "relative_intensity": null, "raman_active": true, "kinetic_energy": "O 75%"}, {"frequency_cm-1": 369, "symmetry": "B1g", "relative_intensity": null, "raman_active": true, "kinetic_energy": "Mg 51%, O 46%", "motion": "stretches Mg–O"}, {"frequency_cm-1": 385, "symmetry": "B1u (∥ c)", "relative_intensity": 21, "raman_active": false, "kinetic_energy": "Mg 44%, O 34%, As 22%", "motion": "stretches Mg–O"}, {"frequency_cm-1": 389, "symmetry": "B2u (∥ b)", "relative_intensity": 0, "raman_active": false, "kinetic_energy": "Mg 63%, O 23%"}, {"frequency_cm-1": 395, "symmetry": "Ag", "relative_intensity": null, "raman_active": true, "kinetic_energy": "Mg 68%, O 26%"}, {"frequency_cm-1": 401, "symmetry": "B2g", "relative_intensity": null, "raman_active": true, "kinetic_energy": "O 92%"}, {"frequency_cm-1": 402, "symmetry": "B2u (∥ b)", "relative_intensity": 6, "raman_active": false, "kinetic_energy": "Mg 43%, O 38%, As 16%"}, {"frequency_cm-1": 405, "symmetry": "B3g", "relative_intensity": null, "raman_active": true, "kinetic_energy": "Mg 49%, O 28%, As 20%"}, {"frequency_cm-1": 406, "symmetry": "B3u (∥ a)", "relative_intensity": 2, "raman_active": false, "kinetic_energy": "Mg 61%, As 23%", "motion": "stretches Mg–O"}, {"frequency_cm-1": 433, "symmetry": "B3u (∥ a)", "relative_intensity": 70, "raman_active": false, "kinetic_energy": "O 79%", "motion": "stretches Mg–O"}, {"frequency_cm-1": 441, "symmetry": "Au", "relative_intensity": null, "raman_active": false, "kinetic_energy": "O 94%", "motion": "stretches Mg–O"}, {"frequency_cm-1": 447, "symmetry": "B2g", "relative_intensity": null, "raman_active": true, "kinetic_energy": "O 93%", "motion": "stretches Mg–O"}, {"frequency_cm-1": 477, "symmetry": "Ag", "relative_intensity": null, "raman_active": true, "kinetic_energy": "Mg 45%, O 42%", "motion": "stretches Mg–O"}, {"frequency_cm-1": 501, "symmetry": "B2u (∥ b)", "relative_intensity": 16, "raman_active": false, "kinetic_energy": "O 86%", "motion": "stretches Mg–O"}, {"frequency_cm-1": 515, "symmetry": "B3g", "relative_intensity": null, "raman_active": true, "kinetic_energy": "O 99%"}, {"frequency_cm-1": 532, "symmetry": "B1g", "relative_intensity": null, "raman_active": true, "kinetic_energy": "O 98%", "motion": "stretches Mg–O"}, {"frequency_cm-1": 536, "symmetry": "B3u (∥ a)", "relative_intensity": 9, "raman_active": false, "kinetic_energy": "O 78%", "motion": "stretches Mg–O"}, {"frequency_cm-1": 554, "symmetry": "B1g", "relative_intensity": null, "raman_active": true, "kinetic_energy": "O 66%, Mg 23%", "motion": "bends AsO₄ groups"}, {"frequency_cm-1": 585, "symmetry": "Ag", "relative_intensity": null, "raman_active": true, "kinetic_energy": "O 88%", "motion": "stretches Mg–O"}, {"frequency_cm-1": 604, "symmetry": "B2u (∥ b)", "relative_intensity": 6, "raman_active": false, "kinetic_energy": "O 96%"}, {"frequency_cm-1": 777, "symmetry": "B1u (∥ c)", "relative_intensity": 47, "raman_active": false, "kinetic_energy": "O 82%, As 18%", "motion": "stretches As–O antisymmetrically"}, {"frequency_cm-1": 800, "symmetry": "B3g", "relative_intensity": null, "raman_active": true, "kinetic_energy": "O 82%, As 18%", "motion": "stretches As–O antisymmetrically"}, {"frequency_cm-1": 866, "symmetry": "B2u (∥ b)", "relative_intensity": 17, "raman_active": false, "kinetic_energy": "O 90%", "motion": "stretches As–O"}, {"frequency_cm-1": 875, "symmetry": "Ag", "relative_intensity": null, "raman_active": true, "kinetic_energy": "O 89%", "motion": "stretches As–O"}, {"frequency_cm-1": 942, "symmetry": "B3u (∥ a)", "relative_intensity": 34, "raman_active": false, "kinetic_energy": "O 84%", "motion": "stretches As–O antisymmetrically"}, {"frequency_cm-1": 947, "symmetry": "Ag", "relative_intensity": null, "raman_active": true, "kinetic_energy": "O 93%", "motion": "stretches As–O"}, {"frequency_cm-1": 957, "symmetry": "B1g", "relative_intensity": null, "raman_active": true, "kinetic_energy": "O 82%, As 17%", "motion": "stretches As–O antisymmetrically"}, {"frequency_cm-1": 964, "symmetry": "B2u (∥ b)", "relative_intensity": 19, "raman_active": false, "kinetic_energy": "O 92%", "motion": "stretches As–O"}]}, "structure": {"cell": {"a": 7.891, "b": 12.325, "c": 5.33}, "sites": [["Mg", "8g", 0.1937, 0.0949, 0.25], ["Sb", "4c", 0, 0.4168, 0.25], ["As", "4c", 0, 0.8005, 0.25], ["O", "8e", 0.3378, 0, 0], ["O", "8f", 0, 0.1158, 0.0033], ["O", "8g", 0.1758, 0.7269, 0.25]], "relaxed_in": "r²SCAN", "starting_structure": "a calculated one from the Open Quantum Materials Database"}, "ground_state": {"method": "r²SCAN", "program": "dft", "energy_above_hull_meV_per_atom": 36, "magnetic_order": "none"}, "notes_on_the_results": {"notes": ["The Born charges, as means over directions and each element's atoms, are 2.21 for Mg, 3.21 for Sb, 3.39 for As and −1.84 for O. A line's dipole needn't follow from the mean Born charges, since their principal values run from 2.39 to 4.55 for Sb and from −3.09 to −1.25 for O.", "The lowest vibration at Γ, at 4 cm⁻¹, is too near zero to tell whether the crystal would distort."]}, "run_times": {"this_property": ["r²SCAN DFPT Γ-point phonons, permittivity and Born charges with their ground state (20 atoms, 48 k-points, further k-points of its own for the field's response): 55 s on 16 vCPUs (Intel Xeon)."]}}